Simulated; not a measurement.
{"formula": "SrLuCuS3", "space_group": "Cmcm", "property": "electric field gradients and quadrupole couplings", "method": {"name": "r²SCAN", "program": "dft", "known_error": "In our tests on 74 crystals, 83 quadrupole couplings of various elements lay typically 10% from the measured ones, and within 25% four times in five, though small ones can be far off."}, "notes": ["The gradients are for atoms at rest. Vzz is the tensor's principal value of largest size. A coupling is the size of eQVzz/h, for the isotope's tabulated quadrupole moment Q (Stone, IAEA, INDC(NDS)-0833, 2021). A site's number counts its element's sites in the structure's order.", "Spin–orbit coupling is left out, which can move the gradients at and beside Lu. In our tests it moved some heavy elements' by next to nothing, and Bi's in Bi₂Se₃ by over half.", "The remaining notes are on the crystal's structure and ground state.", "r²SCAN puts Cu's and Ag's filled d levels too high, so such a compound's gap is typically 0.6 to 1.1 eV too narrow, and can close."], "caution": "Some of these results are doubtful; see the notes after them.", "values": {"sites": {"Sr": {"Vzz_1e21_V_per_m2": 2.1, "asymmetry": 0.51, "isotope": "87Sr", "quadrupole_coupling_size_MHz": 15.5, "highest_NQR_line_MHz": 2.53}, "Lu": {"Vzz_1e21_V_per_m2": -2.72, "asymmetry": 0.61, "isotope": "175Lu", "quadrupole_coupling_size_MHz": 229, "highest_NQR_line_MHz": 47.2}, "Cu": {"Vzz_1e21_V_per_m2": 1.28, "asymmetry": 0.84, "Vzz_axis": "along a", "isotope": "63Cu", "quadrupole_coupling_size_MHz": 6.83, "highest_NQR_line_MHz": 3.79}, "S1": {"Vzz_1e21_V_per_m2": 3.32, "asymmetry": 1.0, "isotope": "33S", "quadrupole_coupling_size_MHz": 5.57, "highest_NQR_line_MHz": 3.21}, "S2": {"Vzz_1e21_V_per_m2": 3.78, "asymmetry": 0.11, "isotope": "33S", "quadrupole_coupling_size_MHz": 6.35, "highest_NQR_line_MHz": 3.18}}}, "structure": {"cell": {"a": 3.889, "b": 12.977, "c": 10.01}, "sites": [["Sr", "4c", 0, 0.2518, 0.25], ["Lu", "4a", 0, 0, 0], ["Cu", "4c", 0, 0.5283, 0.25], ["S", "4c", 0, 0.9256, 0.25], ["S", "8f", 0, 0.3653, 0.5648]], "relaxed_in": "r²SCAN", "starting_structure": "a measured one from the Crystallography Open Database"}, "ground_state": {"method": "r²SCAN", "program": "dft", "energy_above_hull_meV_per_atom": 0, "magnetic_order": "none"}, "notes_on_the_results": {"notes": ["By Löwdin's projections, Cu's d orbitals hold 9.77 electrons, and dxy + dx²−y² − (dxz + dyz)/2 − dz² is −0.01, with z along the axis of Vzz. These counts move charge from anions to cations, so they compare only between sites with like neighbours, and to about 0.03 electron. A positive imbalance makes Vzz more positive, but uneven p orbitals, which aren't counted, often outweigh it.", "Where the asymmetry is near 1, Vzz's sign and axis say little.", "The remaining notes are on the crystal's structure and ground state.", "An estimate puts this formula's other structure higher. It rests on a stored DFT result in the DFT code's r²SCAN+rVV10, shifted by a fit to the scale of the DFT code's r²SCAN. Only the shift depends on a structure that a learned potential relaxed."]}, "run_times": {"this_property": ["r²SCAN single point with electric field gradients (12 atoms, 160 k-points): 19 s on 4 vCPUs (AMD EPYC).", "r²SCAN single point (12 atoms, 160 k-points): 30 s on 4 vCPUs (AMD EPYC).", "Together these used 3.3 vCPU-minutes."]}}